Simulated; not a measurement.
{"formula": "YCl3", "space_group": "C2/m", "property": "relaxed structure and formation energy", "method": {"name": "r²SCAN+rVV10", "program": "dft", "known_error": "On layered crystals in our tests, it missed measured formation enthalpies by 0.08 eV per atom and volumes by 1.9% on average. Its competing phases and elements may have used any of our builds. Put on one zero, their energies agreed within 0.13 meV per atom in nine of ten, but about one magnetic run in fifty ended in another state."}, "notes": ["A learned potential took the relaxation's first steps, and DFT finished it. No distortion of lower symmetry was looked for, except any that an order of spins or orbitals brings, so the crystal may be unstable against one.", "The hull is built from a list of measured and predicted phases of these elements, in the same method. Most of those were relaxed by a learned potential and then loosely by DFT, which in a few left the potential's cell as it was.", "In our tests the cohesive energies of 22 transition metals missed by 0.4 eV per atom on average, and a compound carries its elements' errors in proportion.", "A label such as Cl1 counts that element's sites, in the structure's order.", "A real form can lie above another if it is made at high pressure or temperature. DFT can also misrank two forms, as r²SCAN puts rutile above anatase, and hcp Co above bcc.", "The gap of a halide in r²SCAN+rVV10 is typically 25 to 35% too narrow, by our tests."], "values": {"formation_energy_eV_per_atom": -2.677, "energy_above_hull_meV_per_atom": 29, "cohesive_energy_eV_per_atom": 4.75, "band_gap_eV": 5.02, "gap_is_direct": false, "least_direct_gap_eV": 5.12, "density_g_per_cm3": 2.71, "volume_Å3_per_atom": 29.96, "magnetic_order": "none", "dimensions_of_bonding": 2, "is_polar": false, "nearest_neighbours_Å": {"Y–Cl": 2.64}, "neighbours": {"Y": "6 Cl at 2.64 Å [YCl₆ octahedron, angles 83 to 93°]", "Cl1": "2 Y at 2.64 Å (96° apart)", "Cl2": "2 Y at 2.64 Å (97° apart)"}, "shortest_distances_of_other_pairs_Å": {"Y–Y": 3.93}, "lowest_mixture_of_other_formulas": [{"formula": "YCl2", "space_group": "R3m", "share_of_atoms": 0.75, "formation_energy_eV_per_atom": -2.414, "structure_is_from": "Alexandria"}, {"formula": "Cl2", "space_group": "Cmce", "share_of_atoms": 0.25, "formation_energy_eV_per_atom": -0.207, "structure_is_from": "the Materials Project"}], "energy_above_that_mixture_meV_per_atom": -815}, "measured": ["Measured at an unlisted temperature: a = 6.920 Å, b = 11.940 Å, c = 6.440 Å and β = 111.00° (Templeton and Carter, Journal of Physical Chemistry 58, 940, 1954; COD 1528118). The relaxed volume is 3.5% smaller. In the measured cell, the relaxed fractional coordinates put every atom within 0.10 Å of its measured place.", "The measured enthalpy of formation is −2.639 eV per atom, at 298 K, by solution calorimetry, taken here to be of the form with space group C2/m (assessed by Aristova et al., 2019).", "Another published value of the enthalpy of formation is −2.59 eV per atom, at 298 K, taken here to be of the form with space group C2/m (quoted by Stevanović et al., Physical Review B, 2012).", "The measured melting point is 994 K, from four agreeing measurements (assessed by Aristova et al., 2019).", "The measured heat capacity is 24.6 J/(K·mol of atoms), at 298 K, by adiabatic calorimetry (assessed by Aristova et al., 2019).", "The measured standard entropy is 37.85 J/(K·mol of atoms), at 298 K, by adiabatic calorimetry (assessed by Aristova et al., 2019).", "A measured enthalpy of formation is usually for about 298 K, and from the elements in their standard states. It includes zero-point motion and the heat that the compound and its elements take up from 0 K, which a calculated formation energy leaves out.", "Measured: cohesive energy 4.64 eV per atom (heats of formation).", "Measured: density 2.67 g/cm³.", "Measured: formation enthalpy -984 kJ/mol (298 K).", "Measured: formation enthalpy -1000 kJ/mol (298 K, evaluated from experimental literature data).", "Measured: formation enthalpy -234.8 kcal/mol (298 K, solution calorimetry).", "Measured: volume 31.05 Å³/atom (diffraction)."], "structure": {"cell": {"a": 6.855, "b": 11.826, "c": 6.332, "beta": 110.98}, "sites": [["Y", "4g", 0, 0.1663, 0], ["Cl", "4i", 0.22, 0, 0.2527], ["Cl", "8j", 0.2408, 0.178, 0.755]], "relaxed_in": "r²SCAN+rVV10", "before_relaxation": {"source": "a measured one from the Crystallography Open Database", "space_group": "C2/m", "cell": {"a": 6.92, "b": 11.94, "c": 6.44, "beta": 111}, "sites": [["Y", "4g", 0, 0.166, 0], ["Cl", "4i", 0.211, 0, 0.247], ["Cl", "8j", 0.229, 0.179, 0.76]]}}, "notes_on_the_results": {"notes": ["Through its 6 Cl, Y shares edges with 3 Y.", "The strongest bonds, judged by their lengths, form layers, and the shortest contact between those is Cl–Cl at 3.69 Å.", "The formation energy is relative to hcp Y (ferromagnetic in r²SCAN+rVV10, unlike the real metal; the moments lower that metal by about 40 meV per Y atom) and Cl₂ molecules.", "The crystal lies 29 meV per atom above another structure of this formula, one from our own calculations in space group Cmcm. That structure has a formation energy of −2.705 eV per atom and 23.7 Å³ per atom, and is listed with 8 atoms in its primitive cell. On its own mesh of k-points, that structure's gap is 3.9 eV in r²SCAN+rVV10.", "No moments survive from a start with parallel spins.", "The band gap is indirect, from Γ to the zone-boundary point k = (0, 1, 0). The least direct gap lies at the zone-boundary point k = (0, 1, 0). Here k is in the reciprocal axes of the conventional cell."]}, "run_times": {"relaxation_and_ground_state": ["r²SCAN+rVV10 single point (8 atoms, 36 k-points, spin-polarised): 12 s on 4 vCPUs (AMD EPYC).", "r²SCAN+rVV10 relaxation (8 atoms, 36 k-points, 6 steps): 13 s on 4 vCPUs (AMD EPYC).", "r²SCAN+rVV10 relaxation (8 atoms, 180 k-points, 2 steps): 14 s on 16 vCPUs (Intel Xeon).", "r²SCAN+rVV10 single point with band energies (8 atoms, 36 k-points, bands at 97 k-points): 8 s on 16 vCPUs (Intel Xeon).", "r²SCAN+rVV10 single point with band energies (8 atoms, 36 k-points, bands at 10 k-points): 5 s on 4 vCPUs (AMD EPYC).", "Together these used 7.9 vCPU-minutes."]}}